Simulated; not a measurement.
{"formula": "CrPd2Pt9", "space_group": "P4/mmm", "property": "magnetocrystalline anisotropy and orbital moments", "method": {"name": "r²SCAN with spin–orbit coupling, in the projected form, by second variation, summed by tetrahedra", "program": "dft", "known_error": "On 20 ferromagnetic metals in our tests, given their measured structures and orders, it had the measured easy direction for 16 and the anisotropy constant within a factor of two for 10, but another order can reverse its sign. r²SCAN has no unique form for spins that can tilt. On 60 random magnets with small cells, in the DFT code but with smearing, older PAW data and coarser k-meshes, the spin–orbit part in its multicollinear form, which we trust less, differed from the projected form's by a median of 21%, and had the other sign for 6. In the projected form, second variation came within 10% of self-consistent runs for 56 of the 58 of those that had both."}, "notes": ["In the calculated order, spins are opposed in all of the Cr–Cr pairs at 3.91 Å and in none at 5.53 Å. The real crystal's pattern can be another.", "With so heavy an element, second variation can be a third off a self-consistent result.", "The anisotropy is for 0 K, and includes the dipolar energy. We haven't tested the orbital moments against measurements.", "The remaining notes are on the crystal's structure and ground state.", "r²SCAN puts the magnetic metals Cr, Fe and Co too low in energy beside many of their compounds, so one that has been made can seem unstable, most of all where that element is among its competing phases.", "r²SCAN can give a metal moments that are too large, or that the real one lacks, and can choose the wrong order."], "caution": "The crystal's structure or ground state is in some doubt; see the notes after the results.", "values": {"anisotropy_constant_MJ_per_m3": -2.67, "anisotropy_energy_meV_per_magnetic_atom": -3.0, "easy_plane_at_right_angles_to": "c", "direction_is_clear_of_the_k_point_error": true, "orbital_moments_μB": {"spins along c": {"Cr": 0.119, "Pd": -0.011}, "spins along a": {"Cr": 0.148, "Pd": -0.016}}}, "structure": {"cell": {"a": 3.91, "c": 11.804}, "sites": [["Cr", "1a", 0, 0, 0], ["Pd", "2g", 0, 0, 0.332], ["Pt", "1c", 0.5, 0.5, 0], ["Pt", "2e", 0, 0.5, 0.5], ["Pt", "2h", 0.5, 0.5, 0.3308], ["Pt", "4i", 0, 0.5, 0.1616]], "relaxed_in": "r²SCAN", "starting_structure": "a calculated one from the Alexandria database"}, "ground_state": {"method": "r²SCAN", "program": "dft", "energy_above_hull_meV_per_atom": 1, "magnetic_order": "antiferromagnetic", "kind_of_order_is_decided_in_this_method": false}, "notes_on_the_results": {"notes": ["Spin–orbit coupling is added to the collinear state by second variation. In r²SCAN the spin moments within atomic spheres are Cr ±3.04, Pd ±0.15 μB.", "The spins lie in the plane at right angles to c. Along c they cost 3.01 meV per magnetic atom more, so K = −2.67 MJ/m³, to within about 0.47 from the k-points and how they are summed.", "In meV per magnetic atom, the energy along a less that along c is made of −1.98 from spin–orbit coupling in second variation with smearing, −1.05 from removing the smearing and +0.02 from the dipolar fields between the atoms (without a sample's shape). Half the change in each element's spin–orbit energy is Cr +0.17, Pd +0.26, Pt −2.73. That splits what two elements cause together equally between them, and would add up to the first part if second order were exact. The shares leave out what removing the smearing adds, so they are at best a rough guide to which element causes the anisotropy.", "Orbital moments are means over a site's atoms, projected on orthogonalised (Löwdin) atomic orbitals, in second variation, and positive where parallel to the atom's spin.", "The dipolar part is summed over the spin density of the run without spin–orbit coupling. It leaves out each atom's field on itself, taking an atom to be all the points that lie nearest to it.", "In its projected form, r²SCAN sees the spin density only along the direction that is being tested, so a tilt of the spins away from that direction has no exchange field.", "The finest k-mesh has 3,456 points. The directions' energies are summed on it by tetrahedra, which have no smearing but converge more slowly with the k-mesh. The density, the spin and orbital moments and the elements' shares have a Gaussian smearing of 0.1 eV. The PAW data and the cutoff, of 627 eV, are the defaults of the DFT code.", "The remaining notes are on the crystal's structure and ground state.", "The magnetic order is undecided, since the lowest states are too close to rank with confidence."]}, "run_times": {"this_property": ["r²SCAN single point (24 atoms, 128 k-points, spin-polarised): 63 s on 8 vCPUs (Intel Xeon).", "NumPy and SciPy, dipolar sum over the spin density: 19 s on 8 vCPUs (Intel Xeon).", "r²SCAN single point with force-theorem magnetic anisotropy, continued from the converged state, 3 runs (24 atoms, 128 k-points, spin-polarised): from 6.5 min to 44 min (3,456-point k-mesh for the non-self-consistent bands) on 8 vCPUs (Intel Xeon), summing to 69 min.", "Together these used 9.4 vCPU-hours."]}}